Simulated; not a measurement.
{"formula": "Cr3Mn3P2", "space_group": "C2", "property": "altermagnetism and spin splitting", "method": {"name": "r²SCAN", "program": "dft", "known_error": "Its classing of a given order agreed with a second analysis for all 137 antiferromagnets in our tests, so it is as sure as the calculated order and structure."}, "notes": ["The remaining notes are on the crystal's structure and ground state.", "r²SCAN puts the magnetic metals Cr, Fe and Co too low in energy beside many of their compounds, so one that has been made can seem unstable, most of all where that element is among its competing phases.", "r²SCAN can give a metal moments that are too large, or that the real one lacks, and can choose the wrong order.", "r²SCAN's large moments on Cr or Mn made several metals' volumes over 5% too large in our tests."], "values": {"is_altermagnet": false, "largest_spin_moment_within_a_sphere_μB": 3.24, "best_other_order_less_best_altermagnet_meV_per_magnetic_atom": -14}, "structure": {"cell": {"a": 13.433, "b": 4.736, "c": 9.384, "beta": 134.58}, "sites": [["Cr", "4c", 0.0813, 0, 0.4707], ["Cr", "4c", 0.1111, 0.4653, 0.6919], ["Cr", "4c", 0.2112, 0.9881, 0.8779], ["Mn", "4c", 0.0399, 0.2274, 0.8996], ["Mn", "4c", 0.1398, 0.7469, 0.174], ["Mn", "4c", 0.1657, 0.4755, 0.4515], ["P", "4c", 0.0487, 0.7222, 0.8445], ["P", "4c", 0.2043, 0.2494, 0.2537]], "relaxed_in": "r²SCAN", "starting_structure": "a calculated one from the Materials Project"}, "ground_state": {"method": "r²SCAN", "program": "dft", "energy_above_hull_meV_per_atom": 52, "magnetic_order": "antiferromagnetic"}, "notes_on_the_results": {"notes": ["In the calculated order, spins are opposed in all of the Cr2–Cr3 pairs at 2.58 Å and in all of the Cr1–Mn3 pairs at 2.58 Å. An element's sites are numbered as they come in the structure. The real crystal's pattern can be another.", "It isn't an altermagnet, since a translation takes one spin's atoms to the other's, which makes the two spins' bands the same at every k-point. Of the orders that were searched, the best altermagnet lies 14 meV per Cr or Mn atom higher."]}}